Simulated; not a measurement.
{"formula": "Ti6CuSe2", "space_group": "P-62m", "property": "optical response and colour of a metal", "method": {"name": "r²SCAN", "program": "dft", "known_error": "In our tests on 21 metals, its reflectance near 633 nm missed the measured one by 4 percentage points in the median, but by 19 to 28 in copper, TiN and AuAl₂, and in an earlier test by 38 in VN."}, "notes": ["The spectrum is that of independent particles, without local fields or spin–orbit coupling. The free electrons' damping isn't calculated, but taken as 0.1 eV. The transitions between bands are smeared by 0.1 eV, and their lifetimes, which would smooth peaks and dips, are left out.", "A reflectance is a flat surface's at normal incidence, and the colour is that of its mirror reflection in daylight. They and ε are means over polarisations. The film is free-standing and has that mean ε, and the sunlight is AM1.5G. The sphere is far smaller than the wavelength, and a value for a range is a mean over photon energy.", "The lowest plasmon is taken as the first energy at which ε₁ rises through zero with an ε₂ under 2, or under 5 if that zero is sharp. The strongest peak of energy loss can lie far higher. Over 8 eV ε₁ often grazes zero, so the plasmon can be many eV wide, and another zero could have counted. Its energy hasn't been tested against measurement."], "structure": {"cell": {"a": 6.839, "c": 3.498}, "sites": [["Ti", "3f", 0.4127, 0, 0], ["Ti", "3g", 0.7508, 0, 0.5], ["Cu", "1a", 0, 0, 0], ["Se", "2d", "1/3", "2/3", 0.5]], "relaxed_in": "r²SCAN", "starting_structure": "a calculated one from the Open Quantum Materials Database"}, "values": {"unscreened_plasma_energy_of_free_electrons_eV": 2.27, "least_unscreened_plasma_energy_over_polarisations_eV": 1.17, "polarisation_of_plasmon_and_onset": "along c", "lowest_plasmon_eV": 11.24, "interband_onset_eV": null, "reflectance_percent": {"450 nm": 50, "550 nm": 54, "633 nm": 58, "650 nm": 58}, "permittivity_at_633_nm": {"ε1": -1.4, "ε2": 24}, "interband_ε2": {"0.5 eV": 61, "0.75 eV": 54, "1 eV": 44, "1.25 eV": 38, "1.5 eV": 28, "2 eV": 23, "3 eV": 16, "5 eV": 7.1}, "plasmonic_quality_−ε1/ε2_at_633_nm": 0.06, "colour_CIELAB": {"L*": 79, "a*": 1, "b*": 4, "C*": 4}, "sunlight_absorbed_by_an_opaque_piece_percent": 42, "daylight_through_a_10_nm_film_percent": 22, "width_of_hyperbolic_range_eV": 0.0, "absorption_of_a_small_sphere_in_water_um2_per_um3": {"400 to 700 nm": 14, "700 to 1350 nm": 4.4}, "mean_interband_ε2_from_800_to_2500_nm": 44}, "ground_state": {"method": "r²SCAN", "program": "dft", "energy_above_hull_meV_per_atom": 26, "magnetic_order": "none"}, "notes_on_the_results": {"notes": ["The free electrons' plasma energy is 2.27 eV (1.2 across c and 3.6 along c). The plasmon is given for light polarised along c, where the crystal conducts best. That polarisation's ε₁ first rises through zero at 0.61 eV, but with an ε₂ of 46 that is too damped to count as a plasmon. The lowest zero that is sharp, or has little loss, is the plasmon at 11.24 eV.", "Up to 8 eV, the mean ε₂ of the transitions between bands has a local peak of 8.6 at 5.8 eV. For light polarised along c, the ε₂ of the transitions between bands is already over 1 at 0.3 eV, the lowest energy that is looked at, so no onset is given. A clear window, in which it stays under 1 just above the plasmon, is looked for only where the plasmon lies under 5 eV.", "At 633 nm, by axis, ε is 0.99 + 26i across c and −6.2 + 20i along c. Depending on the polarisation, it reflects 57% across c and 60% along c, a contrast of 3 points.", "The absorption of a small sphere of it in water has no strong, clear peak between 0.5 and 5 eV, but rises to 71 μm² per μm³ by 5 eV. The sphere's plasmon needs ε₁ near −3.5 and a small ε₂.", "From 1.27 eV to 2.02 eV, ε₁ is negative for one polarisation and positive for another, and that is the widest of several such stretches. But to count as hyperbolic it has to be larger in size than ε₂ in both, and no such range is 0.05 eV wide. Within that stretch it comes nearest at 1.66 eV, where ε is 4.7 + 24i across c and −5.0 + 25i along c."]}, "run_times": {"this_property": ["r²SCAN single point with independent-particle optics (9 atoms, 637 k-points, 136 bands, k·p interpolation between the k-points): 84 s on 4 vCPUs (AMD EPYC)."]}}